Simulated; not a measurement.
{"formula": "Y3MnGaS7", "space_group": "P6_3", "property": "piezoelectric response", "method": {"name": "r²SCAN, from the Berry phases and stresses of strained cells, the Born charges and the vibrations at Γ, at 0 K, with those charges from Berry phases, and with the electronic permittivity in HSE06, in its magnetic order", "program": "dft", "known_error": "In our tests of r²SCAN on three crystals like wurtzite, d₃₃ was 2 to 20% from the measured one, and a soft crystal's coefficients, or those whose electrons' and atoms' parts largely cancel, can be much further off; none of those tests was on a magnet."}, "notes": ["Perturbation theory here doesn't take r²SCAN with spin, so the electronic permittivity, on which k² and g rest in part, is HSE06's. In our tests HSE06's electronic permittivity was 5% below the measured one in MnO, and 7 to 25% below PBEsol+U's in four oxides.", "The coefficients are the independent ones of one domain, in Voigt's notation, with x along a and y in the plane of a and b. e is for a held strain, and d for a free crystal. Both change sign in the inverted crystal.", "The remaining notes are on the crystal's structure and ground state.", "r²SCAN can choose the wrong magnetic order, or give one to a crystal that really has none."], "caution": "The crystal's structure or ground state is in some doubt; see the notes after the results.", "structure": {"cell": {"a": 9.693, "c": 6.147}, "sites": [["Y", "6c", 0.1516, 0.3794, 0], ["Mn", "2a", 0, 0, 0.3211], ["Ga", "2b", "1/3", "2/3", 0.4251], ["S", "2b", "1/3", "2/3", 0.7907], ["S", "6c", 0.0912, 0.5724, 0.2658], ["S", "6c", 0.1044, 0.2425, 0.587]], "relaxed_in": "r²SCAN", "starting_structure": "a guess, made by putting other elements into another crystal's structure, and relaxing or resizing it with learned potentials"}, "values": {"largest_longitudinal_e_C_per_m2": 1.21, "largest_longitudinal_d_pC_per_N": 14.9, "largest_shear_d_pC_per_N": 14.4, "size_of_hydrostatic_d_pC_per_N": 7.8, "largest_longitudinal_g_mV_m_per_N": 88.9, "largest_thickness_coupling_k2_percent": 8.7, "largest_shear_thickness_coupling_k2_percent": 4.1, "largest_clamped_film_e31f_C_per_m2": 0.49, "largest_harvesting_figure_GPa": 1.7, "e_C_per_m2": {"e14": 0.04, "e15": 0.03, "e31": -0.11, "e33": -1.21}, "d_pC_per_N": {"d14": 1.0, "d15": 0.7, "d31": 3.6, "d33": -14.9}, "elastic_constants_GPa": {"C11": 112, "C12": 33.9, "C13": 42.3, "C33": 101, "C44": 42.0}}, "ground_state": {"method": "r²SCAN", "program": "dft", "energy_above_hull_meV_per_atom": 12, "magnetic_order": "antiferromagnetic"}, "notes_on_the_results": {"notes": ["The longitudinal e is largest in size along c, at −1.21 C/m². Of that, −0.10 comes from the electrons with the atoms held, and −1.11 from the atoms' shifts, to which the vibration at 170 cm⁻¹ (40% S, 38% Y and 17% Ga, by kinetic energy) gives −0.79.", "A plate's most nearly longitudinal thickness vibration has a coupling k² of up to 8.7%, with the plate's normal along c. Along it, the static permittivity with the cell held is 17.0, and the stiffness against stretching is 101 GPa. A shear thickness vibration's k² is up to 4.1%, with the normal along any direction 34° from c. Its motion is along (x, y, z) = (0.80, −0.01, −0.60) if the normal lies between x and z, with an e of 0.46 C/m² in size and a stiffness at zero field of 33.0 GPa. The static permittivity along that normal is 16.6.", "In a film that its substrate holds in the plane, the transverse coefficient e₃₁,f, which is the charge on its faces for a stretch in the plane, is up to 0.49 C/m² in size, with the film's normal along any direction 57° from c. With that normal, e₃₁,f is −0.49 C/m² for a stretch along (x, y, z) = (−0.54, −0.06, 0.84) if the normal lies between x and z, against +0.03 for one across that. Of the −0.49, −0.08 comes from the electrons with the atoms held, and −0.41 from the atoms' shifts, to which the vibration at 170 cm⁻¹ (40% S, 38% Y and 17% Ga, by kinetic energy) gives −0.30. The harvesting figure e₃₁,f²/ε is up to 1.7 GPa, with the normal along any direction 57° from c, where the film's relative permittivity is 16.4.", "In size, the largest longitudinal d is 14.9 pC/N, along c. The largest voltage coefficient g of a plate with electrodes on its faces, which is d over the free crystal's permittivity, both along its normal, is 88.9 mV m/N, along c. The largest shear coefficient of any cut is 14.4 pC/N in size, with the field along any direction 35° from c, and the shear in a plane that contains the field. The hydrostatic coefficient, which is the polarisation that an equal pressure on all sides gives, is 7.8 pC/N in size. For a field along the polar axis, in whichever sense gives the larger result, the least of the three principal strain coefficients is −3.6 pC/N.", "For comparison, the crystal was relaxed again and calculated wholly in PBEsol, with a U of 3.9 eV on Mn. Its volume there is 3.6% smaller. Its gap on the k-mesh is then 2.06 eV. That gives a largest longitudinal e of 1.31 C/m² and d of 21.0 pC/N. That relaxation, and any run in PBEsol with phonons or Berry phases, count in this record's times, but not in its values.", "The remaining notes are on the crystal's structure and ground state.", "Without a U, the gap in r²SCAN of a compound with moments on an open d shell can be several times too narrow."]}, "run_times": {"this_property": ["r²SCAN finite-difference Γ-point phonons with their ground state (24 atoms, 45 k-points, spin-polarised): 19 min on 16 vCPUs (Intel Xeon).", "r²SCAN single point with Berry-phase polarisation, 30 runs (24 atoms, spin-polarised): from 24 s (45 k-points) to 1.9 min (96 k-points) on 16 vCPUs (Intel Xeon), summing to 23 min.", "HSE06 single point (24 atoms, 12 k-points, spin-polarised): 2.0 min on 16 vCPUs (Intel Xeon).", "HSE06 DFPT permittivity and Born charges with their ground state (24 atoms, 12 k-points, further k-points of its own for the field's response, spin-polarised): 14 min on 32 vCPUs (Intel Xeon).", "PBEsol+U single point (24 atoms, 36 k-points, spin-polarised): 35 s on 4 vCPUs (AMD EPYC).", "PBEsol+U single point (24 atoms, 96 k-points, spin-polarised): 16 s on 16 vCPUs (AMD EPYC).", "PBEsol+U relaxation (24 atoms, 36 k-points, spin-polarised, 6 steps): 26 s on 16 vCPUs (AMD EPYC).", "PBEsol+U single point with band energies, 3 runs (24 atoms, 96 k-points, spin-polarised): from 44 s (bands at 51 k-points) to 68 s (bands at 98 k-points) on 16 vCPUs (AMD EPYC), summing to 2.8 min.", "PBEsol+U DFPT Γ-point phonons, permittivity and Born charges with their ground state (24 atoms, 45 k-points, further k-points of its own for the field's response, spin-polarised): 5.8 min on 16 vCPUs (Intel Xeon).", "PBEsol+U single point with Berry-phase polarisation, 3 runs (24 atoms, 36 k-points, spin-polarised): 59 to 72 s each on 4 vCPUs (Intel Xeon), summing to 3.2 min.", "PBEsol+U single point with Berry-phase polarisation, 2 runs (24 atoms, 36 k-points, spin-polarised): 13 to 43 s each on 16 vCPUs.", "Together these used 22 vCPU-hours."]}}